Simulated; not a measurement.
{"formula": "ZrIr6Zn5", "space_group": "Cmmm", "property": "electric field gradients and quadrupole couplings", "method": {"name": "r²SCAN", "program": "dft", "known_error": "These runs use's own PAW data, which differ from the ground state's."}, "notes": ["The gradients are for atoms at rest. Vzz is the tensor's principal value of largest size. A coupling is the size of eQVzz/h, for the isotope's tabulated quadrupole moment Q (Stone, IAEA, INDC(NDS)-0833, 2021). A site's number counts its element's sites in the structure's order.", "Spin–orbit coupling is left out, which can move the gradients at and beside Ir. In our tests it moved some heavy elements' by next to nothing, and Bi's in Bi₂Se₃ by over half."], "caution": "Some of these results are doubtful; see the notes after them.", "values": {"sites": {"Zr": {"Vzz_1e21_V_per_m2": 0.67, "asymmetry": 0.52, "isotope": "91Zr", "quadrupole_coupling_size_MHz": 2.87, "highest_NQR_line_MHz": 0.821}, "Ir1": {"Vzz_1e21_V_per_m2": 4.42, "asymmetry": 0.43, "Vzz_axis": "along a", "isotope": "191Ir", "quadrupole_coupling_size_MHz": 87.1, "highest_NQR_line_MHz": 44.9}, "Ir2": {"Vzz_1e21_V_per_m2": 3.28, "asymmetry": 0.78, "Vzz_axis": "at 20° to its shortest bond (to Zn)", "isotope": "191Ir", "quadrupole_coupling_size_MHz": 64.7, "highest_NQR_line_MHz": 35.4}, "Zn1": {"Vzz_1e21_V_per_m2": -1.05, "asymmetry": 0.25, "isotope": "67Zn", "quadrupole_coupling_size_MHz": 3.1, "highest_NQR_line_MHz": 0.918}, "Zn2": {"Vzz_1e21_V_per_m2": 0.5, "asymmetry": 0.55, "isotope": "67Zn", "quadrupole_coupling_size_MHz": 1.48, "highest_NQR_line_MHz": 0.421}, "Zn3": {"Vzz_1e21_V_per_m2": null}}}, "structure": {"cell": {"a": 4.318, "b": 12.888, "c": 6.128}, "sites": [["Zr", "2a", 0, 0, 0], ["Ir", "4l", 0, 0.5, 0.2633], ["Ir", "8n", 0, 0.1721, 0.2556], ["Zn", "2d", 0, 0, 0.5], ["Zn", "4i", 0, 0.3352, 0], ["Zn", "4j", 0, 0.3354, 0.5]], "relaxed_in": "r²SCAN", "starting_structure": "a calculated one from the Alexandria database"}, "ground_state": {"method": "r²SCAN", "program": "dft", "energy_above_hull_meV_per_atom": 71, "magnetic_order": "none"}, "notes_on_the_results": {"notes": ["In 10²¹ V/m², Vzz comes out as −0.17 (asymmetry 0.23) at Zn3. That isn't given as a value, since it changes much with the k-points.", "At Ir1, a coarser mesh of k-points changes the gradient by 15%.", "At Ir2, a coarser mesh of k-points changes the gradient by 8%.", "By Löwdin's projections in the DFT code, Ir1's d orbitals hold 8.34 electrons, and dxy + dx²−y² − (dxz + dyz)/2 − dz² is +0.05, with z along the axis of Vzz; Ir2's d orbitals hold 8.36 electrons, and dxy + dx²−y² − (dxz + dyz)/2 − dz² is +0.05, with z along the axis of Vzz. These counts move charge from anions to cations, so they compare only between sites with like neighbours, and to about 0.03 electron. A positive imbalance makes Vzz more positive, but uneven p orbitals, which aren't counted, often outweigh it.", "The gradient at Ir1 and Ir2 is less sure than the known error says.", "At Zr, Zn1 and Zn2, a coarser mesh of k-points may change the gradient by up to a quarter, or by 0.04 × 10²¹ V/m² where it is small."]}, "run_times": {"this_property": ["r²SCAN single point with electric field gradients (12 atoms, 1,050 k-points): 1.7 min on 4 vCPUs (Intel Xeon).", "r²SCAN single point with electric field gradients on a coarser k-mesh as a check (12 atoms, 540 k-points): 20 s on 4 vCPUs (Intel Xeon).", "r²SCAN single point (12 atoms, 540 k-points): 17 s on 16 vCPUs (AMD EPYC).", "Together these used 13 vCPU-minutes."]}}